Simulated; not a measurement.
{"material": "amorphous Al₂Be₂O₅ on GaN", "family": "amorphous insulators on GaN and silicon carbide", "design": {"channel": "GaN", "host": "Al", "guest": "Be", "share": 0.5, "nitrogen": 0}, "what": "one cell of amorphous Al₂Be₂O₅", "formula": "Al30Be30O75", "method": "Quenched from the melt with the learned potential PET-MAD, which also gave the vibrations, and relaxed with its cell in r²SCAN (our DFT code). The gap with vibrations is from one snapshot, so its difference from the gap at rest is noisy. A gap is at Γ. It passes over one filled level for every 20 anions, and up to as many empty ones that are spread over fewer than ten atoms. The optical permittivity is from r²SCAN in VASP.", "check_against_measurements": {"summary": "Barriers for holes were compared with 18 photoemission values from three groups, mostly of simple oxides on GaN. A change of insulator within one group's values was 0.63 eV off, against 1.03 eV for predicting no change, but among the metal oxides alone it was hardly better than predicting no change. Barriers for electrons failed the same check (1.6 eV off, no better than no change), and oxynitrides, the interface's own dipole and the other properties are unchecked.", "properties": {"barrier for holes": {"bar": "missed, with an error in a change of 0.63 eV, where 0.5 was allowed and predicting no change gives 1.03", "least_change_taken_as_resolved": "0.65 eV"}}, "failed": {"barrier for electrons": "an error in a change of 1.63 eV, against a bar of 0.50 and 1.60 for predicting no change"}}, "known_limit": "Against 12 measured cases on GaN and SiC, ten of this method's conduction edges were within about 0.8 eV, as often high as low. MgO's was about 3 eV too low, and that of an oxide of Al and Ti 1.5 eV too high. So a change in the barrier for electrons between insulators was no better than predicting none.", "caveats": ["By our own rule, a cell is partly crystallised if its cations' strongest Bragg peak is over half a perfect crystal's. Glassy ones have 0.15 to 0.4 of it, and some lie between.", "The hybrid's gaps of these glasses can miss those of real films by about 2 eV either way. Silica's is 9.9 eV against a measured 8.9 (Afanas'ev and Stesmans, 2000), and MgO's barriers on GaN are 2.3 eV for holes and 0.1 for electrons, against a measured 1.2 and 2.8 (Supardan and colleagues, 2019)."], "quench_ps": 14.4, "partly_crystallised": false, "density_g_cm3": 2.634, "optical_permittivity_zz": 2.589, "gap_ev": {"r2scan": 4.645, "hse06": 5.718, "dielectric_dependent_pbe0": 7.819, "dielectric_dependent_pbe0_with_vibrations": 7.357}, "cations": {"Al": {"anions_around": 4.233, "median_bond_angstrom": 1.786}, "Be": {"anions_around": 3.433, "median_bond_angstrom": 1.599}}, "largest_force_left_ev_angstrom": 0.029, "structure_from_learned_potential": {"lattice_angstrom": [[11.279, 0.0, 0.0], [0.0, 11.279, 0.0], [0.0, 0.0, 11.279]], "sites_fractional": [["Be", 0.8397, 0.2823, 0.6702], ["O", 0.0572, 0.1482, 0.9656], ["O", 0.1061, 0.1737, 0.6093], ["Be", 0.1489, 0.4307, 0.3309], ["Al", 0.4315, 0.5245, 0.7333], ["O", 0.7553, 0.4088, 0.7044], ["O", 0.0298, 0.3859, 0.3739], ["O", 0.083, 0.898, 0.3895], ["O", 0.4212, 0.5474, 0.1897], ["O", 0.9187, 0.2888, 0.7959], ["Be", 0.7981, 0.8241, 0.8584], ["O", 0.2365, 0.4379, 0.2166], ["Be", 0.9733, 0.5567, 0.9986], ["Al", 0.0021, 0.0068, 0.3022], ["Al", 0.3337, 0.8124, 0.2953], ["O", 0.1625, 0.7296, 0.532], ["Be", 0.5534, 0.0858, 0.4453], ["Be", 0.4332, 0.1921, 0.2913], ["Be", 0.1763, 0.6499, 0.4191], ["O", 0.7251, 0.1991, 0.6539], ["Be", 0.0068, 0.1867, 0.5142], ["Be", 0.3857, 0.4117, 0.1592], ["O", 0.7936, 0.3677, 0.9919], ["O", 0.376, 0.4222, 0.827], ["Be", 0.6094, 0.1147, 0.224], ["Al", 0.1646, 0.0387, 0.6578], ["O", 0.4982, 0.6622, 0.7721], ["Al", 0.4575, 0.9642, 0.1106], ["Be", 0.0781, 0.0083, 0.8893], ["O", 0.0748, 0.2783, 0.1689], ["Al", 0.5684, 0.835, 0.3229], ["O", 0.6452, 0.6996, 0.0776], ["O", 0.2083, 0.5014, 0.4311], ["O", 0.4275, 0.8839, 0.4052], ["O", 0.9037, 0.7859, 0.7644], ["Al", 0.1572, 0.3758, 0.0901], ["O", 0.889, 0.7615, 0.5193], ["Be", 0.1694, 0.2938, 0.662], ["O", 0.8593, 0.9756, 0.3633], ["O", 0.6473, 0.4812, 0.181], ["O", 0.5728, 0.9416, 0.0066], ["Al", 0.8162, 0.8946, 0.4848], ["O", 0.918, 0.2871, 0.5566], ["O", 0.5851, 0.6776, 0.3169], ["O", 0.4727, 0.0888, 0.2027], ["O", 0.3632, 0.8014, 0.6368], ["O", 0.005, 0.15, 0.3843], ["O", 0.6, 0.2654, 0.8504], ["Be", 0.6433, 0.6779, 0.7902], ["Al", 0.9236, 0.6459, 0.4139], ["Be", 0.1667, 0.2231, 0.9179], ["O", 0.6618, 0.5128, 0.4715], ["O", 0.6673, 0.8179, 0.8275], ["Be", 0.1768, 0.5411, 0.6838], ["Al", 0.6785, 0.049, 0.6572], ["Al", 0.1795, 0.9419, 0.1066], ["O", 0.3017, 0.6786, 0.3572], ["Al", 0.4145, 0.9274, 0.5561], ["Al", 0.5727, 0.3436, 0.1507], ["Be", 0.728, 0.9783, 0.3254], ["O", 0.4014, 0.1527, 0.8784], ["O", 0.4644, 0.3752, 0.0449], ["O", 0.252, 0.2842, 0.0069], ["Be", 0.7367, 0.6202, 0.0088], ["O", 0.4554, 0.8308, 0.1965], ["O", 0.2085, 0.8301, 0.2087], ["O", 0.1984, 0.024, 0.813], ["Al", 0.8046, 0.2434, 0.091], ["Al", 0.8054, 0.4946, 0.1949], ["O", 0.8094, 0.9605, 0.6284], ["O", 0.4227, 0.4711, 0.4446], ["O", 0.7285, 0.6598, 0.6669], ["Al", 0.0091, 0.6734, 0.8182], ["Al", 0.9705, 0.8186, 0.0472], ["O", 0.4499, 0.3202, 0.2503], ["Al", 0.3888, 0.3097, 0.9269], ["Al", 0.6128, 0.3126, 0.6982], ["O", 0.4395, 0.1621, 0.4258], ["O", 0.8108, 0.5994, 0.3162], ["O", 0.0919, 0.4321, 0.6554], ["O", 0.5392, 0.446, 0.645], ["O", 0.7919, 0.1411, 0.955], ["O", 0.4914, 0.2118, 0.666], ["Be", 0.6831, 0.5995, 0.3697], ["Be", 0.6783, 0.1566, 0.8851], ["O", 0.5547, 0.009, 0.566], ["Be", 0.0916, 0.8461, 0.5139], ["O", 0.9613, 0.0217, 0.807], ["Al", 0.754, 0.5256, 0.5963], ["Al", 0.6851, 0.8531, 0.0717], ["O", 0.9362, 0.5261, 0.8286], ["Be", 0.4344, 0.7828, 0.7536], ["Be", 0.0414, 0.1504, 0.1167], ["Be", 0.8359, 0.738, 0.6489], ["O", 0.9797, 0.8484, 0.1962], ["Al", 0.3423, 0.5346, 0.3257], ["O", 0.0831, 0.9113, 0.9861], ["O", 0.0671, 0.448, 0.9832], ["Al", 0.0385, 0.3964, 0.8226], ["Al", 0.7925, 0.4495, 0.8618], ["O", 0.3186, 0.9748, 0.0342], ["Al", 0.965, 0.2643, 0.2801], ["Be", 0.0795, 0.8001, 0.2822], ["Al", 0.3752, 0.1939, 0.5645], ["O", 0.283, 0.3184, 0.578], ["O", 0.1112, 0.052, 0.1879], ["O", 0.0596, 0.9278, 0.6227], ["O", 0.156, 0.2912, 0.8032], ["Al", 0.3392, 0.0083, 0.8802], ["O", 0.8234, 0.8448, 0.9928], ["Be", 0.3071, 0.451, 0.5261], ["O", 0.0165, 0.6878, 0.9724], ["Al", 0.9975, 0.4151, 0.525], ["O", 0.3058, 0.5591, 0.6343], ["O", 0.8455, 0.3504, 0.2225], ["O", 0.6501, 0.0927, 0.3528], ["O", 0.4393, 0.9018, 0.8233], ["O", 0.6775, 0.8684, 0.4275], ["Be", 0.5107, 0.1621, 0.7953], ["O", 0.9069, 0.1457, 0.1664], ["O", 0.8545, 0.5769, 0.0723], ["O", 0.9012, 0.5364, 0.5307], ["Al", 0.5581, 0.6146, 0.1763], ["O", 0.6186, 0.0516, 0.8055], ["O", 0.6577, 0.2153, 0.1435], ["Al", 0.9234, 0.1545, 0.8766], ["Be", 0.5758, 0.9221, 0.8652], ["Be", 0.5368, 0.4761, 0.5103], ["O", 0.1422, 0.651, 0.7496], ["O", 0.0578, 0.6659, 0.3405], ["Be", 0.9404, 0.9386, 0.6994], ["Be", 0.2616, 0.706, 0.6206], ["O", 0.3112, 0.045, 0.5936], ["O", 0.7065, 0.581, 0.8833], ["O", 0.6692, 0.9166, 0.2128]]}, "structure_after_r2scan": {"lattice_angstrom": [[11.377, 0.066, 0.071], [0.066, 11.133, -0.019], [0.071, -0.019, 11.347]], "sites_fractional": [["Be", 0.8411, 0.2812, 0.6676], ["O", 0.0511, 0.1471, 0.9624], ["O", 0.1108, 0.1736, 0.6017], ["Be", 0.1577, 0.4317, 0.3199], ["Al", 0.4299, 0.5244, 0.7366], ["O", 0.7559, 0.4077, 0.7021], ["O", 0.0388, 0.3876, 0.37], ["O", 0.0865, 0.8944, 0.3919], ["O", 0.416, 0.5536, 0.1982], ["O", 0.9164, 0.2899, 0.7936], ["Be", 0.7982, 0.8265, 0.8618], ["O", 0.2301, 0.4323, 0.1988], ["Be", 0.9667, 0.554, 0.0057], ["Al", 0.0034, 0.0032, 0.3017], ["Al", 0.336, 0.8207, 0.2971], ["O", 0.1634, 0.7202, 0.5404], ["Be", 0.5597, 0.09, 0.4465], ["Be", 0.4323, 0.1947, 0.2967], ["Be", 0.1775, 0.6478, 0.4203], ["O", 0.7283, 0.1968, 0.6529], ["Be", 0.0098, 0.1838, 0.5108], ["Be", 0.3709, 0.4163, 0.1659], ["O", 0.7953, 0.3632, 0.993], ["O", 0.3728, 0.4225, 0.8287], ["Be", 0.6077, 0.1127, 0.2229], ["Al", 0.1677, 0.0402, 0.6588], ["O", 0.4987, 0.6621, 0.773], ["Al", 0.4534, 0.9671, 0.1096], ["Be", 0.0753, 0.009, 0.8905], ["O", 0.0666, 0.276, 0.1629], ["Al", 0.5696, 0.8399, 0.3199], ["O", 0.6413, 0.7009, 0.0775], ["O", 0.2249, 0.4997, 0.4183], ["O", 0.4322, 0.8951, 0.4011], ["O", 0.9033, 0.7869, 0.767], ["Al", 0.1499, 0.3699, 0.0812], ["O", 0.8896, 0.7601, 0.5199], ["Be", 0.1687, 0.2975, 0.6557], ["O", 0.8608, 0.9739, 0.3631], ["O", 0.6407, 0.4812, 0.1787], ["O", 0.5686, 0.9447, 0.0062], ["Al", 0.8153, 0.8929, 0.4833], ["O", 0.9198, 0.2843, 0.5539], ["O", 0.5812, 0.6788, 0.3182], ["O", 0.4704, 0.09, 0.2054], ["O", 0.3782, 0.7995, 0.6248], ["O", 0.006, 0.1489, 0.381], ["O", 0.6038, 0.2658, 0.8506], ["Be", 0.6436, 0.6752, 0.7942], ["Al", 0.9236, 0.6441, 0.4122], ["Be", 0.1605, 0.2177, 0.9063], ["O", 0.6654, 0.5212, 0.4775], ["O", 0.668, 0.8163, 0.8345], ["Be", 0.1743, 0.5485, 0.6757], ["Al", 0.6809, 0.0472, 0.6588], ["Al", 0.179, 0.9376, 0.1045], ["O", 0.3087, 0.6924, 0.3756], ["Al", 0.4227, 0.9327, 0.5528], ["Al", 0.5613, 0.3447, 0.1508], ["Be", 0.7313, 0.979, 0.3226], ["O", 0.4049, 0.153, 0.8795], ["O", 0.4501, 0.3752, 0.0498], ["O", 0.2428, 0.2754, 0.997], ["Be", 0.7306, 0.6146, 0.0106], ["O", 0.4557, 0.832, 0.1955], ["O", 0.2123, 0.8278, 0.2095], ["O", 0.198, 0.0306, 0.8153], ["Al", 0.8002, 0.2409, 0.0935], ["Al", 0.7975, 0.4933, 0.1981], ["O", 0.81, 0.9543, 0.6291], ["O", 0.4346, 0.4764, 0.4551], ["O", 0.7312, 0.6624, 0.6714], ["Al", 0.0017, 0.669, 0.8242], ["Al", 0.9673, 0.8204, 0.0502], ["O", 0.4434, 0.3246, 0.2561], ["Al", 0.3807, 0.3102, 0.9292], ["Al", 0.6164, 0.3124, 0.6998], ["O", 0.444, 0.164, 0.4299], ["O", 0.8084, 0.603, 0.3167], ["O", 0.0942, 0.4339, 0.6423], ["O", 0.5417, 0.4471, 0.6516], ["O", 0.7892, 0.1358, 0.9558], ["O", 0.4956, 0.2124, 0.6682], ["Be", 0.6828, 0.6076, 0.3746], ["Be", 0.6774, 0.1542, 0.8879], ["O", 0.5614, 0.0097, 0.5648], ["Be", 0.0948, 0.8423, 0.5171], ["O", 0.9613, 0.0215, 0.8061], ["Al", 0.7592, 0.528, 0.5989], ["Al", 0.6818, 0.8555, 0.0686], ["O", 0.9271, 0.5246, 0.825], ["Be", 0.4372, 0.7831, 0.7483], ["Be", 0.0351, 0.147, 0.1131], ["Be", 0.8349, 0.7438, 0.6514], ["O", 0.9843, 0.8457, 0.1989], ["Al", 0.3622, 0.5496, 0.343], ["O", 0.0822, 0.9087, 0.986], ["O", 0.059, 0.4459, 0.9794], ["Al", 0.037, 0.4024, 0.8179], ["Al", 0.7915, 0.4427, 0.8615], ["O", 0.3169, 0.9742, 0.0329], ["Al", 0.9642, 0.2651, 0.2792], ["Be", 0.0836, 0.7971, 0.2835], ["Al", 0.3809, 0.195, 0.569], ["O", 0.2877, 0.3196, 0.5789], ["O", 0.1081, 0.0491, 0.1846], ["O", 0.0648, 0.9268, 0.6249], ["O", 0.1506, 0.2926, 0.7956], ["Al", 0.3387, 0.01, 0.8799], ["O", 0.8224, 0.8494, 0.9955], ["Be", 0.3139, 0.4486, 0.5265], ["O", 0.0064, 0.6857, 0.9771], ["Al", 0.9983, 0.4122, 0.5194], ["O", 0.3086, 0.5619, 0.6315], ["O", 0.8405, 0.3492, 0.2293], ["O", 0.6518, 0.0945, 0.3502], ["O", 0.4385, 0.9023, 0.8196], ["O", 0.6804, 0.8662, 0.4225], ["Be", 0.5135, 0.1634, 0.7969], ["O", 0.9026, 0.1417, 0.1658], ["O", 0.8469, 0.5741, 0.0756], ["O", 0.9013, 0.5341, 0.5271], ["Al", 0.5533, 0.6184, 0.177], ["O", 0.619, 0.0499, 0.8055], ["O", 0.6516, 0.2169, 0.1428], ["Al", 0.9186, 0.1558, 0.8763], ["Be", 0.5736, 0.9218, 0.8656], ["Be", 0.5454, 0.4809, 0.5207], ["O", 0.1342, 0.6304, 0.7691], ["O", 0.0613, 0.6628, 0.3437], ["Be", 0.9442, 0.936, 0.7006], ["Be", 0.2873, 0.7026, 0.5914], ["O", 0.3166, 0.0459, 0.5987], ["O", 0.7017, 0.5749, 0.886], ["O", 0.6693, 0.9203, 0.2101]]}, "run_times": ["r²SCAN and HSE06 on the channel's crystal in our DFT code (4 atoms): 11 s on 16 vCPUs (Intel Xeon).", "melt, quench and vibrations of the glass with PET-MAD, 6 runs (135 atoms): 2,128 to 3,064 s each on 4 vCPUs (AMD EPYC).", "r²SCAN relaxation of the glass in our DFT code, 6 runs (135 atoms): 170 to 282 s each on 16 vCPUs (AMD EPYC, Intel Xeon).", "levels of the glass in our DFT code, once with HSE06 and twice with dielectric-dependent PBE0, 6 runs (135 atoms): 142 to 281 s each on 16 vCPUs (AMD EPYC, Intel Xeon).", "melt and quench of the insulator on the channel with PET-MAD, 10 runs (321 atoms): 1,097 to 2,917 s each on 16 vCPUs (AMD EPYC, Intel Xeon).", "r²SCAN relaxation of the stack in our DFT code, 10 runs (411 atoms): 335 to 774 s each on 16 vCPUs (AMD EPYC, Intel Xeon)."]}